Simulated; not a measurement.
{"formula": "KPbPS4", "space_group": "Pnma", "property": "large polarons", "method": {"name": "r²SCAN+rVV10, by Fröhlich's model and Feynman's solution of it, from the band masses, the Born charges and the vibrations at Γ, with the response to a field in r²SCAN", "program": "dft", "known_error": "In our tests on six simple semiconductors and halides, the electrons' coupling lay within 20% of the value that follows from measurements in five (listed by Devreese, arXiv:cond-mat/0004497) and was half of it in CuCl (whose measured phonon we took from memory), and holes, edges of d or f bands and compounds of Pb, Bi or Po weren't tested."}, "notes": ["The values leave out spin–orbit coupling.", "The remaining notes are on the crystal's structure and ground state.", "The gap in r²SCAN+rVV10 is typically 20 to 30% too narrow, by our tests.", "With spin–orbit coupling a gap in r²SCAN+rVV10 is usually too narrow, so it needn't be nearer the real one than the gap without."], "caution": "Some of these results are doubtful; see the notes after them.", "structure": {"cell": {"a": 16.575, "b": 6.608, "c": 6.529}, "sites": [["K", "4c", 0.2113, 0.25, -0.0198], ["Pb", "4c", 0.4779, 0.25, 0.7836], ["P", "4c", 0.4024, 0.25, 0.28], ["S", "4c", 0.0235, 0.25, 0.1483], ["S", "4c", 0.3309, 0.25, 0.5333], ["S", "8d", 0.1221, 0.5026, 0.6031]], "relaxed_in": "r²SCAN+rVV10", "starting_structure": "a measured one from the Crystallography Open Database"}, "values": {"electron_frohlich_coupling": null, "electron_polaron_binding_meV": null, "electron_polaron_mass_m_e": null, "hole_frohlich_coupling": null, "hole_polaron_binding_meV": null, "hole_polaron_mass_m_e": null, "mean_longitudinal_polar_phonon_meV": null}, "ground_state": {"method": "r²SCAN+rVV10", "program": "dft", "energy_above_hull_meV_per_atom": 0, "magnetic_order": "none"}, "notes_on_the_results": {"notes": ["A vibration at Γ is imaginary, at 32i cm⁻¹, so the crystal would distort. That vibration's kinetic energy is 57% S and 36% Pb. The model can't be solved with that vibration. ε∞, which doesn't depend on the vibrations, is 5.01."]}, "run_times": {"this_property": ["r²SCAN+rVV10 finite-difference Γ-point phonons with their ground state (28 atoms, 24 k-points): 3.8 min on 16 vCPUs (Intel Xeon).", "r²SCAN DFPT permittivity and Born charges with their ground state (28 atoms, 24 k-points, further k-points of its own for the field's response): 55 s on 16 vCPUs (AMD EPYC).", "r²SCAN+rVV10 single point with band energies, 2 runs (28 atoms, 18 k-points, bands at 56 k-points): 21 to 38 s each on 16 vCPUs (Intel Xeon).", "Together these used 91 vCPU-minutes."]}}